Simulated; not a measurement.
{"formula": "LaAgOTe", "space_group": "P4/nmm", "property": "point defect", "of": {"defect": "Sr on Ag's site"}, "method": {"name": "HSE06 supercell at one k-point, with the atoms held where r²SCAN left them after a search in PBEsol, and corrected for its size", "program": "VASP 6.6.1, with our DFT code for the band gap and the permittivities, and pydefect 0.10.1 for the correction"}, "notes": ["Charges from +1 to −3 were calculated, in a supercell of 48 atoms whose images lie 9.5 Å apart. There, at one mean-value k-point, away from Γ, VASP relaxed 22 defect structures with PBEsol, and then, with r²SCAN, the best at each charge that the defect held. A relaxation stops, often at its first step in the second functional, once it is predicted to gain under 4 meV more in the first or 8 meV in the second, and that gain is counted. One that runs out of steps may have up to 50 meV left. The size correction (after Kumagai and Oba) uses a static permittivity of 17 to 21 by axis.", "This Sr has its usual valence at a charge of +1, so at −1 and −3 the last electrons may be trapped on the host's atoms beside it. Only the nearest neighbours are listed, so longer bonds may be left out.", "The remaining notes are on the crystal's structure and ground state.", "r²SCAN puts Cu's and Ag's filled d levels too high, so such a compound's gap is typically 0.6 to 1.1 eV too narrow, and can close.", "With spin–orbit coupling a gap in r²SCAN is usually too narrow, so it needn't be nearer the real one than the gap without."], "caution": "Some of these results are doubtful; see the notes after them.", "structure": {"origin_choice": 2, "cell": {"a": 4.236, "c": 9.983}, "sites": [["Ag", "2a", 0.75, 0.25, 0], ["La", "2c", 0.25, 0.25, 0.3838], ["O", "2b", 0.75, 0.25, 0.5], ["Te", "2c", 0.25, 0.25, 0.802]], "relaxed_in": "r²SCAN", "starting_structure": "a calculated one, made by putting other elements into a structure from the Materials Project or the Crystallography Open Database and relaxing it with the learned potential PET-OMat"}, "values": {"host_band_gap_eV": 2.4, "stable_charges": [1, -1, -3], "further_charges_may_be_stable": true, "transition_levels": [{"charges": "+1/-1", "above_valence_band_eV": 1.8, "below_conduction_band_eV": 0.6}, {"charges": "-1/-3", "above_valence_band_eV": 2.19, "below_conduction_band_eV": 0.21}]}, "ground_state": {"method": "r²SCAN", "program": "our DFT code", "energy_above_hull_meV_per_atom": 0, "magnetic_order": "none"}, "notes_on_the_results": {"notes": ["VASP then ran HSE06 on five of the defect's structures and on the perfect cell, with the atoms held. Those are the states that were stable in r²SCAN or might become so, and the hybrid hasn't tested any other charge. The valence-band top is the perfect cell's highest level, moved by r²SCAN's step from its k-point to the true top, and the gap of 2.4 eV is HSE06's by our DFT code. These values leave out spin–orbit coupling, which narrows the ground state's gap by 0.23 eV.", "As the Fermi level rises through the gap, the defect's charge goes from +1 to −1, then −3. (+1/−1) lies 1.80 eV above the valence-band top and 0.60 eV below the conduction-band bottom. It takes more than one electron at once, but there the charge 0 lies 0.06 eV higher, so near that a negative U isn't shown. (−1/−3) lies 2.19 eV above the valence-band top and 0.21 eV below the conduction-band bottom. It takes more than one electron at once (negative U), and there the charge −2 lies 0.15 eV higher.", "Counting from the valence-band top, the study from r²SCAN's energies, in the same gap, has (+1/−1) at 1.75 eV; (−1/−3) at 2.08 eV.", "At a charge of +1, it has 4 Te at 3.01 to 3.05 Å and 4 Ag at 3.18 to 3.34 Å, where Ag had 4 Te at 2.90 Å and 4 Ag at 3.00 Å. At a charge of −1, it has 4 Te at 3.03 to 3.12 Å and 5 Ag at 3.14 to 3.38 Å, where Ag had 4 Te at 2.90 Å and 4 Ag at 3.00 Å, and lies 0.3 Å off the site, and one Ag atom has moved 1.1 Å towards the defect's site. At a charge of −3, it has 4 Te at 3.13 to 3.17 Å and 5 Ag at 3.17 to 3.35 Å, where Ag had 4 Te at 2.90 Å and 4 Ag at 3.00 Å (of which 1 Ag is now 4.16 Å away), and 3 Ag atoms have moved 1.2 to 1.3 Å off their sites.", "Much of the conduction-band bottom lies on La, whose 4f levels r²SCAN misplaces, so the defect's levels are less sure than usual. That near the conduction-band bottom, and at so high a charge, (−1/−3) may not lie in the gap at all, given the error of the correction for the cell's size."], "on_the_method": {"known_error": "Twenty donors' levels were 0.13 eV from measured ones on average, but the eight deeper than 0.1 eV were 0.3 off and the worst 1.2."}}, "run_times": {"this_property": ["Our DFT code, r²SCAN single point (8 atoms, 64 k-points): 4 s on 4 vCPUs (AMD EPYC).", "Our DFT code, HSE06 single point with band energies (8 atoms, 64 k-points, bands at 2 k-points): 66 s on 16 vCPUs (Intel Xeon).", "Our DFT code, r²SCAN single point with band energies (8 atoms, 147 k-points, bands at 4 k-points): 6 s on 4 vCPUs (AMD EPYC).", "Our DFT code, r²SCAN DFPT Γ-point phonons, permittivity and Born charges with their ground state (8 atoms, 100 k-points, further k-points of its own for the field's response): 32 s on 16 vCPUs (AMD EPYC).", "pydefect, finite-size charge corrections, 29 runs: 2 to 4 s each on 4 vCPUs, summing to 88 s.", "Its runs, timed or not, include those on the perfect crystal, and the semilocal search for the defect's structures."]}}